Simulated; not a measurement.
{"formula": "CaCu4P2", "space_group": "P4_2/mnm", "property": "Raman spectrum", "method": {"name": "harmonic modes at Γ, from force constants by perturbation theory in r²SCAN", "program": "The DFT code, with our own scripts for the modes and their symmetries", "known_error": "In our tests on 8 metals, half of 23 measured Raman lines were met within 2.1%, but three were 13 to 15% off."}, "notes": ["Only a few kinds of bond are examined in naming a mode's motion, so it may also stretch others.", "The lines' areas aren't calculated.", "The k-points can move a metal's low modes far: in our tests a denser mesh raised one by half in one metal, and made a large imaginary one real in another."], "caution": "Some of these results are doubtful; see the notes after them.", "values": {"lines_allowed_by_symmetry": 12, "strongest_line_cm-1": null, "strongest_line_percent_of_area": null, "strongest_line_efficiency_1e-9_per_cm_per_sr": null, "total_efficiency_1e-9_per_cm_per_sr": null, "lines": [{"frequency_cm-1": 92, "symmetry": "B1g", "kinetic_energy_and_motion": "Cu 79%, P 21%"}, {"frequency_cm-1": 108, "symmetry": "Eg", "kinetic_energy_and_motion": "Cu 88%"}, {"frequency_cm-1": 113, "symmetry": "A1g", "kinetic_energy_and_motion": "Cu 93%"}, {"frequency_cm-1": 121, "symmetry": "B1g", "kinetic_energy_and_motion": "Cu 96%"}, {"frequency_cm-1": 131, "symmetry": "Eg", "kinetic_energy_and_motion": "Cu 100%"}, {"frequency_cm-1": 137, "symmetry": "B2g", "kinetic_energy_and_motion": "Cu 99%"}, {"frequency_cm-1": 182, "symmetry": "A1g", "kinetic_energy_and_motion": "Cu 92%"}, {"frequency_cm-1": 192, "symmetry": "B2g", "kinetic_energy_and_motion": "Cu 100%"}, {"frequency_cm-1": 272, "symmetry": "A1g", "kinetic_energy_and_motion": "P 85%; stretches Cu–P"}, {"frequency_cm-1": 287, "symmetry": "Eg", "kinetic_energy_and_motion": "P 88%; stretches Cu–P"}, {"frequency_cm-1": 288, "symmetry": "B2g", "kinetic_energy_and_motion": "P 99%"}, {"frequency_cm-1": 292, "symmetry": "B1g", "kinetic_energy_and_motion": "P 75%, Cu 25%; stretches Cu–P"}], "optical_modes_by_where_symmetry_allows_them": {"Raman": "3A1g + 3B1g + 3B2g + 3Eg", "infrared": "2A2u + 7Eu", "neither Raman nor infrared": "A1u + 3A2g + 3B1u + B2u"}}, "structure": {"cell": {"a": 7.256, "c": 3.769}, "sites": [["Ca", "2a", 0, 0, 0], ["Cu", "8i", 0.1639, 0.5834, 0], ["P", "4f", 0.2805, 0.2805, 0]], "relaxed_in": "r²SCAN", "starting_structure": "a calculated one from the Materials Project"}, "ground_state": {"method": "r²SCAN", "program": "dft", "energy_above_hull_meV_per_atom": 0, "magnetic_order": "none"}, "notes_on_the_results": {"notes": ["In r²SCAN the crystal has no gap, so any laser would be in resonance.", "A separate calculation of its harmonic spectrum, by frozen waves, found no imaginary mode at its own wavevectors.", "The remaining notes are on the crystal's structure and ground state.", "Learned potentials relaxed some other structures of this formula and put them higher, and DFT didn't calculate them, so one may still be lower."]}, "run_times": {"this_property": ["r²SCAN DFPT Γ-point phonons with their ground state (14 atoms, 448 k-points): 19 min on 16 vCPUs (AMD EPYC)."]}}